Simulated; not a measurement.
{"formula": "PoF4", "space_group": "I4_1/amd", "property": "refractive index and optical absorption", "method": {"name": "r²SCAN by independent particles, moved to HSE06's gap, without excitons, local fields, phonons or spin–orbit coupling", "program": "dft", "known_error": "In our tests on 54 crystals with direct gaps over 1.2 eV, it missed the refractive index measured below the gap by 3% on average, while Abbe numbers were about a quarter too high, and absorption near the edge was often only half the measured."}, "notes": ["If p, d or f levels of Po form a band edge, spin–orbit coupling mixes them, which can brighten a weak or forbidden transition, though not one that parity forbids, and can shrink the spread between polarisations.", "The onsets share the error of HSE06's gap. We have no test against measurement on compounds of Po or At, and in our tests on 56 of Tl, Pb or Bi, HSE06 without spin–orbit coupling missed the measured gap by 0.5 eV on average, and was usually too wide.", "The remaining notes are on the crystal's structure and ground state.", "Nearly all the compounds of Po from which the hull is built are copies of like elements' compounds, so a missing competing phase is likelier than usual.", "Without spin–orbit coupling, the gap in r²SCAN of a compound of Pb, Bi or Po can be far wider than the real one, as it is in PbTe and Bi₂Te₃.", "With spin–orbit coupling a gap in r²SCAN is usually too narrow, so it needn't be nearer the real one than the gap without."], "caution": "Some of these results are doubtful; see the notes after them.", "values": {"refractive_index_at_long_wavelengths": 1.79, "electronic_permittivity": 3.19, "refractive_index_at_589_nm": 1.82, "refractive_index_at_589_nm_by_polarisation": {"across c": 1.83, "along c": 1.79}, "birefringence_at_long_wavelengths": 0.035, "birefringence_at_589_nm": 0.038, "abbe_number": 36, "onset_of_direct_absorption_at_1_per_μm_eV": 5.67, "onset_above_band_gap_eV": 0.08, "onset_of_direct_absorption_at_10_per_μm_eV": 6.61, "direct_absorption_at_589_nm_per_μm": 0, "efficiency_of_an_ideal_solar_cell_0.5_μm_thick_by_direct_absorption_percent": 0.0}, "structure": {"origin_choice": 2, "cell": {"a": 6.955, "c": 5.887}, "sites": [["Po", "4a", 0, 0.75, 0.125], ["F", "16h", 0, 0.062, 0.1939]], "relaxed_in": "r²SCAN", "starting_structure": "a guess, made by putting other elements into another crystal's structure, with its cell estimated from like compounds, by learned potentials and a fit to DFT's volumes"}, "ground_state": {"method": "r²SCAN", "program": "dft", "energy_above_hull_meV_per_atom": 51, "magnetic_order": "none"}, "notes_on_the_results": {"notes": ["Every transition is moved up by 0.78 eV, which makes the least direct gap 5.67 eV, as in HSE06. The band gap in HSE06 is 5.59 eV, and without phonons nothing is absorbed between the two.", "The transition across r²SCAN's least direct gap, at Γ, is forbidden or nearly so: its Kane energy 2|p|²/m is under 0.01 eV. The first transition at that point whose mean Kane energy is 1 eV or more lies 1.19 eV higher.", "Some polarisation reaches 1 per μm at 5.67 eV, and at 6.57 eV all of them do, a spread of 0.90 eV. By axis, it is first reached at 5.67 eV across c and 6.57 eV along c.", "Up to 13 eV, the mean ε₂, smoothed by 0.1 eV, has peaks of 6.0 at 7.2 eV and 7.3 at 8.5 eV.", "Spin–orbit coupling, which is left out, narrows the least direct gap by 1.05 eV, and may move the onsets by as much.", "The remaining notes are on the crystal's structure and ground state.", "The crystal lies 51 meV per atom above another structure of this formula, one built by analogy with a form of ZrF₄, in space group P2_1/c."]}, "run_times": {"this_property": ["HSE06 single point with band energies (10 atoms, 32 k-points, bands at 2 k-points): 32 s on 16 vCPUs (Intel Xeon).", "r²SCAN single point with independent-particle optics, 2 runs (10 atoms, 5×5×5 k-mesh): 9 s (1 k-point for the optics, 20 empty bands) and 2.1 min (31 empty bands, k·p interpolation between the k-points) on 4 vCPUs (Intel Xeon).", "Together these used 17 vCPU-minutes."]}}